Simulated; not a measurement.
{"formula": "LiTh2Ir4Si3", "space_group": "P-4m2", "property": "optical response and colour of a metal", "method": {"name": "r²SCAN", "program": "dft", "known_error": "In our tests on 21 metals, its reflectance near 633 nm missed the measured one by 4 percentage points in the median, but by 19 to 28 in copper, TiN and AuAl₂, and in an earlier test by 38 in VN."}, "notes": ["The spectrum is that of independent particles, without local fields or spin–orbit coupling. The free electrons' damping isn't calculated, but taken as 0.1 eV. The transitions between bands are smeared by 0.1 eV, and their lifetimes, which would smooth peaks and dips, are left out.", "A reflectance is a flat surface's at normal incidence, and the colour is that of its mirror reflection in daylight. They and ε are means over polarisations. The film is free-standing and has that mean ε, and the sunlight is AM1.5G. The sphere is far smaller than the wavelength, and a value for a range is a mean over photon energy. The dip is the lowest clear local minimum from 390 to 750 nm, and its place is only rough.", "The lowest plasmon is taken as the first energy at which ε₁ rises through zero with an ε₂ under 2, or under 5 if that zero is sharp. The strongest peak of energy loss can lie far higher. Over 8 eV ε₁ often grazes zero, so the plasmon can be many eV wide, and another zero could have counted. Its energy hasn't been tested against measurement."], "values": {"unscreened_plasma_energy_of_free_electrons_eV": 3.16, "least_unscreened_plasma_energy_over_polarisations_eV": 2.79, "polarisation_of_plasmon_and_onset": "across c", "lowest_plasmon_eV": 17.54, "interband_onset_eV": null, "reflectance_percent": {"450 nm": 47, "550 nm": 46, "633 nm": 47, "650 nm": 48}, "permittivity_at_633_nm": {"ε1": 7.8, "ε2": 18}, "dip_in_reflectance": {"wavelength_nm": 560, "reflectance_percent": 46}, "interband_ε2": {"0.5 eV": 34, "0.75 eV": 24, "1 eV": 27, "1.25 eV": 24, "1.5 eV": 19, "2 eV": 17, "3 eV": 19, "5 eV": 9.7}, "colour_CIELAB": {"L*": 74, "a*": 0, "b*": -1, "C*": 1}, "sunlight_absorbed_by_an_opaque_piece_percent": 50, "daylight_through_a_10_nm_film_percent": 25, "width_of_hyperbolic_range_eV": 0.0, "absorption_of_a_small_sphere_in_water_um2_per_um3": {"400 to 700 nm": 11, "700 to 1350 nm": 4.9}, "mean_interband_ε2_from_800_to_2500_nm": 25}, "structure": {"cell": {"a": 4.121, "c": 10.144}, "sites": [["Li", "1a", 0, 0, 0], ["Th", "2g", 0, 0.5, 0.2412], ["Ir", "1c", 0.5, 0.5, 0.5], ["Ir", "1d", 0, 0, 0.5], ["Ir", "2g", 0, 0.5, 0.861], ["Si", "1b", 0.5, 0.5, 0], ["Si", "2g", 0, 0.5, 0.6267]], "relaxed_in": "r²SCAN", "starting_structure": "a calculated one from the Alexandria database"}, "ground_state": {"method": "r²SCAN", "program": "dft", "energy_above_hull_meV_per_atom": 1, "magnetic_order": "none"}, "notes_on_the_results": {"notes": ["The free electrons' plasma energy is 3.16 eV (3.3 across c and 2.8 along c). The plasmon is given for light polarised across c, where the crystal conducts best. That polarisation's ε₁ first rises through zero at 0.76 eV, but with an ε₂ of 22 that is too damped to count as a plasmon. The lowest zero that is sharp, or has little loss, is the plasmon at 17.54 eV.", "Up to 8 eV, the mean ε₂ of the transitions between bands has a local peak of 12 at 5.6 eV. For light polarised across c, the ε₂ of the transitions between bands is already over 1 at 0.3 eV, the lowest energy that is looked at, so no onset is given. A clear window, in which it stays under 1 just above the plasmon, is looked for only where the plasmon lies under 5 eV.", "Between 0.5 and 5 eV, a small sphere of it in water absorbs with its most prominent peak at 4.40 eV, where its cross-section for each volume is 45 μm² per μm³ and ε is 0.30 + 8.2i. The sphere's plasmon needs ε₁ near −3.5 and a small ε₂.", "From 0.42 eV to 0.76 eV, ε₁ is negative for one polarisation and positive for another, and that is the widest of several such stretches. But to count as hyperbolic it has to be larger in size than ε₂ in both, and no such range is 0.05 eV wide. Within that stretch it comes nearest at 0.56 eV, where ε is −9.8 + 36i across c and 12 + 47i along c."]}, "run_times": {"this_property": ["r²SCAN single point with independent-particle optics (10 atoms, 384 k-points, 192-point k-mesh for the optics, 152 bands, k·p interpolation between the k-points): 2.9 min on 4 vCPUs (Intel Xeon)."]}}